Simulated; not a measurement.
{"material": "amorphous SiO₂/largely crystalline HfO₂ with an oxide layer of 50% Ce and 50% Li", "family": "dipole layers between amorphous silica and largely crystalline hafnia", "design": {"dopant": "Li", "codopant": "Ce", "share": 50}, "added_cations_1e14_per_cm2": {"Ce": 3.63, "Li": 3.63}, "method": "Learned potentials made this structure. NEP89 quenched the two films, and PET-MAD relaxed them, and then, with every mass set to 25 u, melted the middle of the stack at 5000 K, held it at 3200 K for 4.5 ps, cooled it to 1400 K in 9 ps and then to 100 K, and relaxed it. r²SCAN at 500 eV (PAW, Γ point, dipole correction) then relaxed it for up to 12 steps, towards 0.12 eV/Å. Atoms tagged 0 stayed where the potentials put them, and those tagged 2 moved as one body. The undoped stacks' and crystalline oxides' values were calculated beforehand in the DFT code, with the same PAW files. A threshold shift is the vacuum step of a blank, which is the same stack with a layer of HfO₂, less this stack's.", "check_against_measurements": "This method missed its check: for six elements, differences between mean shifts were 0.32 V off, where 0.25 was allowed and predicting no change gives 0.44. That supports a large change's direction, and not its size. The other quantities are unchecked. No measured shift was compared for Ce. No measured shift was compared for Li.", "limits": "There is no silicon channel, gate metal or fixed charge, and the layer was put at the interface by hand. The potentials have no explicit long-range electrostatics. PET-MAD's energies favour large dipoles more than r²SCAN's do, so it probably exaggerates differences between layers. The slab's free faces can set its gap. The melt's height is fixed by an assumed volume for each oxide, which the added thickness mostly repeats.", "note": "This is one small glass. Its step scatters from glass to glass by 0.6 to 1.2 V, depending on the layer, so only the mean of many is a prediction. A state's shares are as the DFT code divides it among the atoms, and another division would give other shares.", "zero_of_the_shifts": "The blank only adds HfO₂ to HfO₂, which should shift nothing, yet its vacuum step lies 0.26 ± 0.05 V from that of the stack with no layer, for an unknown cause. So the zero of these shifts is unsure by about that much, and those from the blank were mostly more negative than the measured ones.", "threshold_shift_of_all_cells_V": {"mean": -0.729, "standard_error": 0.064, "cells": 121, "mean_from_the_stack_with_no_layer": -0.467}, "r2SCAN": {"vacuum_step_hafnia_less_silica_eV": -1.546, "slab_gap_eV": 1.914, "highest_filled_state_shares": {"O": 0.93, "Si": 0.03, "Hf": 0.0, "Ce": 0.03, "Li": 0.0}, "lowest_empty_state_shares": {"O": 0.03, "Si": 0.0, "Hf": 0.0, "Ce": 0.97, "Li": 0.0}, "threshold_shift_V": 0.376, "largest_force_left_eV_per_angstrom": 0.197, "dopants": {"Ce": {"effective_coordination_number": 5.19, "oxygen_bond_angstrom": 2.252, "share_of_its_oxygens_on_Si": 0.47, "share_of_its_oxygens_on_Hf": 0.47}, "Li": {"effective_coordination_number": 3.34, "oxygen_bond_angstrom": 1.953, "share_of_its_oxygens_on_Si": 0.58, "share_of_its_oxygens_on_Hf": 0.33}}, "Si_O_Si_bridges": 42, "oxygens_on_one_Si": 13, "O_O_bonds": 0}, "structure_from_the_learned_potentials": {"cell_angstrom": [10.5, 10.5, 28.0], "elements": "O O O O O Si Si O O O O O O O Si O O Si O O O Si Si Si Si O O Si O O O Si O Si O O O O O O O Si O O O Si O Si O O Si Si O O Si O Si O O Si Si O O O Si O Si O O Si O Si Hf Hf Hf Hf Hf O O O O Hf O O Hf O Hf Hf Hf O O O O Hf O Hf O O O O O O O O O O O O O O O Hf Hf O Hf O Hf O O O Hf O Hf O O O O Hf O Hf O Hf Hf Hf O O O O O O O O O Hf Ce Ce Li Ce O O O Li Li Ce O Li O O O O O O", "tags": "111011110011111000011110100010110000011011011000010000010010110001100001212121212122212122111222111222212211211212212212111122111111212212212211111111111111111111", "positions_angstrom": [[2.924, 8.058, 13.13], [0.574, 7.458, 12.158], [2.289, 4.435, 9.785], [6.349, 4.383, 5.569], [7.834, 9.863, 11.417], [1.652, 7.079, 16.633], [3.541, 3.655, 13.57], [9.51, 0.476, 14.967], [3.03, 7.819, 5.922], [0.044, 4.913, 8.3], [1.397, 10.015, 12.15], [7.47, 4.628, 11.509], [8.606, 6.66, 15.805], [6.847, 8.573, 9.438], [1.871, 8.446, 11.978], [4.617, 9.996, 6.09], [5.6, 1.878, 5.576], [1.66, 4.864, 8.356], [2.139, 3.711, 7.324], [7.802, 2.338, 13.067], [9.62, 5.576, 13.225], [7.289, 4.566, 9.909], [2.479, 9.183, 9.235], [7.954, 4.515, 5.834], [8.096, 8.547, 10.549], [3.749, 8.804, 8.271], [10.024, 2.492, 7.255], [2.183, 3.877, 5.703], [6.371, 3.196, 9.686], [4.959, 3.397, 7.649], [1.535, 8.301, 17.688], [9.583, 7.88, 15.452], [3.728, 3.622, 5.273], [8.817, 10.15, 5.97], [9.662, 0.844, 5.238], [1.021, 2.878, 5.108], [1.15, 9.013, 8.268], [8.379, 7.337, 11.607], [2.442, 8.133, 10.485], [2.187, 6.271, 7.761], [1.492, 2.249, 10.922], [2.839, 3.09, 10.561], [5.723, 0.973, 8.048], [9.415, 8.426, 9.611], [2.328, 0.124, 9.926], [6.803, 7.678, 8.121], [1.872, 5.429, 5.294], [10.202, 9.527, 8.752], [5.679, 7.827, 6.952], [9.026, 1.466, 17.366], [5.149, 3.364, 6.021], [10.038, 2.383, 5.627], [9.385, 9.998, 7.471], [8.171, 4.303, 7.449], [5.798, 0.552, 6.466], [2.951, 2.295, 14.333], [9.48, 3.697, 8.197], [8.848, 3.365, 5.088], [6.86, 5.959, 9.106], [4.233, 8.568, 6.756], [9.574, 7.083, 12.683], [8.844, 3.678, 9.694], [7.244, 10.468, 6.086], [8.555, 5.945, 5.317], [9.135, 7.288, 6.036], [3.943, 2.254, 9.719], [5.282, 2.379, 8.83], [8.223, 7.359, 7.395], [0.26, 7.228, 6.214], [1.817, 6.752, 6.25], [8.934, 8.699, 5.235], [0.97, 0.65, 10.954], [0.982, 1.424, 22.476], [5.38, 4.921, 18.759], [3.576, 3.174, 21.391], [10.26, 8.677, 18.78], [8.825, 6.674, 21.368], [3.771, 3.206, 19.343], [2.46, 4.923, 21.096], [5.973, 6.805, 18.621], [7.705, 4.925, 21.084], [7.782, 3.088, 17.418], [4.947, 3.178, 22.865], [7.389, 10.168, 22.901], [6.241, 1.422, 22.488], [9.055, 10.168, 19.2], [3.577, 6.676, 21.389], [4.852, 1.764, 15.252], [8.823, 10.174, 21.367], [2.134, 3.172, 22.912], [4.34, 9.007, 17.132], [7.151, 8.568, 17.549], [6.418, 0.151, 18.49], [6.242, 4.924, 22.485], [10.191, 3.174, 22.843], [0.986, 4.921, 22.478], [5.561, 7.0, 15.192], [9.323, 8.262, 13.879], [3.026, 6.977, 15.897], [4.986, 1.43, 20.906], [4.987, 8.424, 20.904], [7.39, 6.674, 22.899], [2.132, 6.674, 22.905], [1.213, 1.299, 16.998], [7.706, 8.423, 21.08], [10.234, 1.427, 20.886], [3.979, 1.348, 17.084], [8.93, 3.24, 19.24], [10.234, 8.428, 20.888], [4.084, 4.57, 17.217], [2.931, 4.987, 14.098], [6.243, 8.421, 22.483], [6.833, 6.803, 16.618], [7.39, 3.175, 22.901], [0.986, 8.425, 22.476], [7.23, 9.682, 15.11], [3.575, 10.177, 21.388], [4.946, 10.177, 22.86], [2.425, 9.972, 15.458], [2.131, 10.175, 22.909], [2.546, 10.264, 17.456], [9.375, 6.769, 19.122], [5.018, 1.53, 18.803], [3.875, 10.268, 19.273], [10.192, 6.675, 22.842], [4.946, 6.676, 22.864], [0.978, 3.423, 18.838], [5.468, 8.818, 18.728], [1.151, 5.769, 17.529], [2.591, 4.633, 18.475], [6.336, 3.073, 18.888], [10.013, 4.882, 18.628], [8.823, 3.175, 21.368], [0.033, 1.509, 18.678], [2.458, 1.426, 21.093], [10.234, 4.922, 20.89], [0.029, 3.155, 14.15], [2.461, 8.428, 21.095], [4.984, 4.929, 20.905], [10.189, 1.233, 12.225], [10.19, 10.18, 22.842], [7.705, 1.423, 21.09], [9.321, 4.279, 16.9], [7.853, 10.347, 16.826], [9.427, 3.406, 12.279], [4.21, 8.716, 14.83], [4.136, 5.533, 15.465], [8.122, 0.201, 13.348], [9.572, 8.946, 16.709], [5.114, 3.427, 14.079], [6.744, 4.861, 17.15], [6.38, 3.595, 12.65], [2.025, 6.509, 13.928], [0.905, 1.266, 14.606], [3.548, 3.52, 11.945], [9.877, 4.856, 15.074], [1.094, 10.289, 19.008], [5.012, 0.199, 14.185], [10.341, 0.279, 9.802], [3.528, 6.181, 19.274], [6.663, 1.779, 16.286], [0.568, 7.196, 15.419]]}, "structure_after_r2SCAN": {"cell_angstrom": [10.5, 10.5, 28.0], "elements": "O O O O O Si Si O O O O O O O Si O O Si O O O Si Si Si Si O O Si O O O Si O Si O O O O O O O Si O O O Si O Si O O Si Si O O Si O Si O O Si Si O O O Si O Si O O Si O Si Hf Hf Hf Hf Hf O O O O Hf O O Hf O Hf Hf Hf O O O O Hf O Hf O O O O O O O O O O O O O O O Hf Hf O Hf O Hf O O O Hf O Hf O O O O Hf O Hf O Hf Hf Hf O O O O O O O O O Hf Ce Ce Li Ce O O O Li Li Ce O Li O O O O O O", "tags": "111011110011111000011110100010110000011011011000010000010010110001100001212121212122212122111222111222212211211212212212111122111111212212212211111111111111111111", "positions_angstrom": [[2.872, 8.003, 13.025], [0.5, 7.418, 12.077], [2.314, 4.458, 9.766], [6.349, 4.383, 5.569], [7.804, 9.89, 11.397], [1.61, 7.112, 16.404], [3.326, 3.638, 13.47], [9.074, 0.44, 14.777], [3.03, 7.819, 5.922], [0.044, 4.913, 8.3], [1.316, 9.972, 12.097], [7.362, 4.678, 11.453], [8.591, 6.705, 15.713], [6.835, 8.617, 9.4], [1.794, 8.409, 11.904], [4.617, 9.996, 6.09], [5.6, 1.878, 5.576], [1.66, 4.864, 8.356], [2.139, 3.711, 7.324], [7.538, 2.319, 12.9], [9.526, 5.561, 13.113], [7.245, 4.608, 9.848], [2.476, 9.171, 9.22], [7.954, 4.515, 5.834], [8.067, 8.592, 10.516], [3.749, 8.804, 8.271], [10.024, 2.492, 7.255], [2.183, 3.877, 5.703], [6.375, 3.206, 9.653], [4.959, 3.397, 7.649], [1.486, 8.32, 17.473], [9.538, 7.906, 15.269], [3.728, 3.622, 5.273], [8.817, 10.15, 5.97], [9.662, 0.844, 5.238], [1.021, 2.878, 5.108], [1.15, 9.013, 8.268], [8.28, 7.317, 11.504], [2.398, 8.09, 10.433], [2.187, 6.271, 7.761], [1.532, 2.245, 10.836], [2.854, 3.097, 10.498], [5.723, 0.973, 8.048], [9.411, 8.443, 9.62], [2.348, 0.102, 9.931], [6.803, 7.678, 8.121], [1.872, 5.429, 5.294], [10.202, 9.527, 8.752], [5.679, 7.827, 6.952], [8.915, 1.521, 17.129], [5.149, 3.364, 6.021], [10.038, 2.383, 5.627], [9.385, 9.998, 7.471], [8.171, 4.303, 7.449], [5.798, 0.552, 6.466], [2.786, 2.203, 14.093], [9.48, 3.697, 8.197], [8.848, 3.365, 5.088], [6.807, 5.997, 9.047], [4.233, 8.568, 6.756], [9.48, 7.069, 12.57], [8.82, 3.721, 9.69], [7.244, 10.468, 6.086], [8.555, 5.945, 5.317], [9.135, 7.288, 6.036], [3.955, 2.234, 9.694], [5.288, 2.373, 8.813], [8.223, 7.359, 7.395], [0.26, 7.228, 6.214], [1.817, 6.752, 6.25], [8.934, 8.699, 5.235], [0.975, 0.665, 10.913], [0.895, 1.482, 22.204], [5.281, 4.963, 18.471], [3.49, 3.232, 21.119], [10.192, 8.717, 18.527], [8.738, 6.732, 21.095], [3.686, 3.251, 19.07], [2.373, 4.981, 20.823], [5.787, 6.875, 18.329], [7.618, 4.983, 20.811], [7.684, 3.143, 17.114], [4.86, 3.236, 22.592], [7.302, 10.226, 22.629], [6.154, 1.481, 22.215], [8.992, 10.235, 18.925], [3.49, 6.734, 21.116], [4.721, 1.773, 15.028], [8.736, 10.232, 21.094], [2.047, 3.23, 22.64], [4.328, 9.02, 16.904], [7.224, 8.573, 17.554], [6.34, 0.228, 18.222], [6.155, 4.982, 22.212], [10.105, 3.232, 22.57], [0.899, 4.98, 22.206], [5.488, 6.957, 14.948], [9.19, 8.266, 13.722], [3.0, 6.959, 15.712], [4.9, 1.488, 20.633], [4.9, 8.482, 20.632], [7.304, 6.732, 22.626], [2.045, 6.732, 22.632], [1.079, 1.247, 16.692], [7.619, 8.482, 20.808], [10.147, 1.486, 20.614], [3.863, 1.364, 16.842], [8.833, 3.307, 18.972], [10.148, 8.486, 20.616], [4.077, 4.487, 16.879], [2.578, 4.898, 14.001], [6.156, 8.48, 22.21], [6.775, 6.936, 16.408], [7.303, 3.233, 22.628], [0.899, 8.483, 22.203], [6.911, 9.411, 15.146], [3.488, 10.235, 21.115], [4.859, 10.235, 22.587], [2.437, 9.95, 15.217], [2.044, 10.233, 22.636], [2.474, 10.279, 17.213], [9.32, 6.812, 18.876], [4.924, 1.59, 18.545], [3.794, 10.316, 19.012], [10.106, 6.733, 22.57], [4.859, 6.734, 22.592], [0.895, 3.434, 18.518], [5.428, 8.879, 18.52], [1.052, 5.796, 17.239], [2.522, 4.593, 18.044], [6.247, 3.111, 18.585], [9.928, 4.924, 18.351], [8.736, 3.233, 21.096], [-0.066, 1.548, 18.411], [2.372, 1.484, 20.82], [10.147, 4.98, 20.618], [-0.219, 3.072, 14.112], [2.374, 8.486, 20.822], [4.898, 4.987, 20.633], [10.276, 1.323, 12.153], [10.103, 10.238, 22.569], [7.618, 1.482, 20.817], [9.255, 4.293, 16.632], [7.796, 10.336, 16.678], [9.21, 3.379, 12.21], [4.213, 8.693, 14.658], [4.085, 5.494, 15.182], [7.524, 0.176, 13.373], [9.556, 9.02, 16.476], [4.892, 3.547, 14.053], [6.728, 4.988, 16.951], [6.131, 3.661, 12.502], [1.897, 6.513, 13.758], [0.644, 1.186, 14.362], [3.572, 3.573, 11.861], [9.892, 4.836, 14.904], [1.022, 10.339, 18.762], [5.123, 0.3, 13.858], [10.349, 0.306, 9.762], [3.401, 6.109, 18.934], [6.561, 1.816, 15.966], [0.547, 7.288, 15.177]]}, "run_times": ["melt and quench of 2 cells with the learned potential PET-MAD, 64 runs (162 atoms): 2,129 to 5,358 s each on 4 vCPUs (AMD EPYC, Intel Xeon).", "r²SCAN relaxation, 128 runs (162 atoms): 332 to 5,263 s each on 16 vCPUs (AMD EPYC, Intel Xeon).", "HSE06 single point, 4 runs (162 atoms): 456 to 1,578 s each on 16 vCPUs (AMD EPYC, Intel Xeon)."]}